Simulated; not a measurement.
{"property": "capture of carriers at a defect's level", "host": "Hf₀.₅Zr₀.₅O₂ in hafnia's polar orthorhombic form, with Hf and Zr in alternate (001) planes", "formula": "HfZrO4", "space_group": "Pc", "defect": "an interstitial N", "symbol": "N_i", "level": "(+1/0)", "series": ["Capture at the levels of N_i in Hf₀.₅Zr₀.₅O₂ in hafnia's polar orthorhombic form, with Hf and Zr in alternate (001) planes", "Capture at the (+1/0) level of N_i in Hf₀.₅Zr₀.₅O₂ in hafnia's polar orthorhombic form, with Hf and Zr in alternate (001) planes, alone and with a neighbouring defect", "Capture at the (+1/0) level of interstitials in Hf₀.₅Zr₀.₅O₂ in hafnia's polar orthorhombic form, with Hf and Zr in alternate (001) planes", "Capture at the (+1/0) level of interstitial N, in several hosts"], "method": "Every value is calculated by DFT, and not measured, in our plane-wave PAW DFT code. Each is under its method's name: the screened hybrid HSE06; DD-r²SCAN, which is r²SCAN with a share of 1/ε∞ = 0.205 of unscreened exact exchange; the middle-range hybrid HISS; or plain r²SCAN, whose gap is too narrow. The cell has 144 sites, on r²SCAN's lattice, with one mean-value k-point and smooth cutoffs centred on 510 eV (HSE06 and HISS) and 540 eV (DD-r²SCAN and r²SCAN). Each charge's start came from a search of many sites, shapes and spins in r²SCAN and HSE06. HSE06 relaxed those starts. To find two states that a downhill path joins, one charge's structure is then given the other charge and relaxed. Each method relaxed both states at those spins, and followed each along the line through the minima, with closed shells kept unpolarised. Lower electronic states were searched for at both minima's structures, and not at the other points. The points take a looser SCF tolerance than the default, which moved a test's energy by under 0.2 meV. Where the carrier leaves its orbital on the defect, the difference of the two curves is extended as a straight line. Levels have Kumagai and Oba's correction (Phys. Rev. B 89, 195205), and count from that method's own band edges. The ions beyond the cell are added, as a second vibration that a point charge displaces, to the relaxation energies, Huang–Rhys factors, light, barriers and cross-sections. Cross-sections follow Alkauskas, Yan and Van de Walle (Phys. Rev. B 90, 075202), on each method's anharmonic curves. All take HSE06's electron–phonon coupling with the bands within 26 meV of the edge, uncorrected for the cell's charge, and a point charge's Sommerfeld factor at HSE06's harmonic mean mass. That analysis is by our own code. There is no spin–orbit coupling, dispersion term, vibrational entropy or narrowing of the gap by vibrations.", "lab_check": {"result": "This kind missed most of the marks that were set before it was compared with measurements. Only its levels passed. The figures are HSE06's, mostly for Si, Ge and GaN, and no gate oxide or silicon nitride was checked.", "levels": "Passed in HSE06 and DD-r²SCAN, and missed in the other two. 55 of 57 were found, and missed by 0.13 eV on average (10% of the gap), and by up to 0.67. DD-r²SCAN's missed by 0.13, HISS's by 0.18 and r²SCAN's by 0.28. Differences within a host missed by 0.14 eV, which is 90% of their mean size, though those over 0.2 eV had the right sign in 93% of pairs. The only three in oxides (Ga₂O₃ and ZnO) were all about 0.4 eV too shallow (34 to 71% of their depth). HSE06's gaps of GaN and AlN are 8% too narrow, and the other hybrids' 5 to 16% too wide. Oxides' gaps may be further off.", "relaxation_energies": "Missed. 20 were too large by 0.17 eV on average (53% of the measured mean), as an offset and not a factor, and the other hybrids' were larger still. In GaN about 0.07 eV of that comes from how the measured ones are defined. Changes within a host were good to 28%, and those over 0.1 eV had the right sign in 96% of pairs. Ten phonon energies were 37% too low, largely as they leave out the ions beyond the cell.", "light": "Missed. All 16 energies were too low, by 0.45 eV on average (17%; DD-r²SCAN's missed by 12% and HISS's by 11%) and by up to 1.3 in ZnO, though changes over 0.2 eV within a host all had the right sign. Ten widths in GaN were within 11% on average, but their order was unreliable.", "cross_sections": "Missed badly. 30 of 44 got a value. The 16 that release under three times their relaxation energy were off by a median factor of 10, and by up to 10⁵. The other 14 were off by a median factor of about 6,000, and by up to 10¹⁰ or more, nearly all too low, as were all 7 at attractive centres.", "barriers": "Missed. The cross-sections' own had a value for only 11, which missed by 0.02 eV on average, or as much as their size. Of the 16 classical barriers on the curves, 8 were under 0.1 eV, and the rest were 0.12 to 2.3 eV. So a high barrier or a small cross-section here doesn't show that the real capture is slow."}, "known_error": "A random sample, of 69 levels of 25 defects, was repeated in HSE06 in a cell about twice as large, at one k-point. In gaps over 2 eV the levels moved by 0.3% of the gap on average, the relaxation energies by 1.5% of their mean and the barriers by 5% of theirs. In narrower gaps those were 1.3%, 7% and 27%, the last mostly in a few cases. Cross-sections typically moved under twofold, but at worst by over 10⁵ (in Ge). By the later, fuller set of those repeats, about one in nine distances between the minima, and one in seven Huang–Rhys factors, moved by 10% or more. Searching 26 crossings in all coordinates changed their barriers by about 20% of their mean, and lowered 5 by over 0.1 eV. In a small cell, VASP's HSE06 repeated 172 sums of the two relaxation energies to 0.3% of their mean in the wider gaps, and to 0.5% in the narrower. In one more it ended in another electronic state, and was 55% higher. A barrier that rests on an extended curve is rough. Searching 47 defects again, with three times the random moves, found a state that was over 0.1 eV lower at 5 of their 154 stable charges (3%), all in oxides.", "definitions": "Q is the mass-weighted distance along the straight line from the higher charge's minimum (x = 0) to the lower's (x = 1). A charge's relaxation energy is its energy at the other's structure above its own minimum. Its phonon energy is from the cell's curvature along Q about that minimum, and its Huang–Rhys factor counts the phonons in its relaxation. A barrier on the curves is the least classical energy at which the two states meet, with the carrier at its band's edge. Tunnelling or a crossing off the line can make a real activation energy far lower, and a repulsive centre's field adds to it. Marcus's is (released − λ)²/4λ, for the mean relaxation energy λ, where the two are within twofold. A capture is inverted if it releases more than the final charge's relaxation energy. Light's energies are vertical ones, between the level and that band's edge. They're given where they lie in the gap and both charges keep the carrier on the defect, and don't show that it glows. A width is at half height, for a Gaussian. It takes one vibration along the line for all those in the cell, and so is narrower than they would give wherever soft and stiff ones both take part. A cross-section is for direct capture by many phonons alone, into one final structure, and is the coefficient over √(3kT/m), with the density-of-states mass. It leaves out capture through excited or hydrogen-like states, other vibrations, Auger capture and light, so a real one can be far larger. The carrier is taken to be in its band, though many oxides trap holes by themselves. A host's atom between the sites, with an empty site beside it, has sometimes just swung aside by about 1 Å, with its bonds whole. A small v is a vacancy.", "notes_with_values_in_HSE06_unless_they_name_another_method": ["In this host HSE06 traps a hole with no defect, about 0.35 eV from its band's edge. So a defect binds one only by as much as its level is deeper than that.", "Some of these results are doubtful; see the notes after them."], "band_gap_eV": {"HSE06": 5.62, "DD-r²SCAN": 6.33, "HISS": 6.49, "r²SCAN": 4.47}, "level_above_valence_band_eV": {"HSE06": 2.26, "DD-r²SCAN": 2.41, "HISS": 2.74, "r²SCAN": 1.34}, "distance_between_the_minima_u½Å": {"HSE06": 4.91, "DD-r²SCAN": 4.86, "HISS": 4.93, "r²SCAN": 4.76}, "longest_move_of_an_atom_Å": {"HSE06": 0.65, "DD-r²SCAN": 0.64, "HISS": 0.65, "r²SCAN": 0.62}, "part_of_each_relaxation_energy_from_ions_beyond_the_cell_eV": 0.29, "states": [{"charge": 1, "net_spin_μB": 0, "structure_in_HSE06": "One N lies between the sites, with 2 O at 1.39 to 1.46 Å, 1 Zr at 2.09 Å and 1 Hf at 2.17 Å. Of the host's other atoms, these have drawn together: O–Hf from 3.44 to 2.64 Å. Of the host's other atoms, these have drawn apart: Hf–O from 2.13 to 2.99 Å.", "relaxation_energy_eV": {"HSE06": 1.77, "DD-r²SCAN": 1.76, "HISS": 1.99, "r²SCAN": 1.36}, "phonon_energy_meV": {"HSE06": 65, "DD-r²SCAN": 63, "HISS": 72, "r²SCAN": 54}, "Huang_Rhys_factor": {"HSE06": 26.0, "DD-r²SCAN": 27.0, "HISS": 27.0, "r²SCAN": 23.0}}, {"charge": 0, "net_spin_μB": 1, "structure_in_HSE06": "One N lies 0.68 Å from a 3-fold site of O, with 1 O at 1.33 Å, 1 Hf at 2.12 Å and 2 Zr at 2.12 to 2.89 Å. Of the host's other atoms, these have drawn together: O–Hf from 3.44 to 2.74 Å. Of the host's other atoms, these have drawn apart: Hf–O from 2.13 to 2.99 Å.", "relaxation_is_a_rough_one_from_an_extended_curve_in": "HSE06, DD-r²SCAN and r²SCAN", "relaxation_energy_eV": {"HSE06": 4.0, "DD-r²SCAN": 4.27, "HISS": 3.87, "r²SCAN": 3.63}, "phonon_energy_meV": {"HSE06": 34, "DD-r²SCAN": 35, "HISS": 36, "r²SCAN": 33}, "Huang_Rhys_factor": {"HSE06": 110.0, "DD-r²SCAN": 120.0, "HISS": 100.0, "r²SCAN": 110.0}}], "electron_capture": {"reaction": "N_i(+1) + e⁻ → N_i(0)", "centre": "attractive", "energy_released_eV": {"HSE06": 3.36, "DD-r²SCAN": 3.92, "HISS": 3.76, "r²SCAN": 3.12}, "barrier_rests_on_an_extended_curve_in": "HSE06, DD-r²SCAN, HISS and r²SCAN", "barrier_on_the_curves_eV": {"HSE06": 0.05, "DD-r²SCAN": 0.01, "HISS": 0.08, "r²SCAN": 0.03}, "Marcus's_barrier_eV": {"HISS": 0.06}, "absorbed_light_that_frees_the_carrier_eV": {"HSE06": 5.13, "DD-r²SCAN": 5.68, "HISS": 5.75}, "doubts_on_the_cross_section": "The coupling along the line is very weak, as it is where symmetry forbids it, so other vibrations, or a band just past the edge, may carry the capture. An attractive centre often captures much faster through its hydrogen-like states.", "direct_multiphonon_cross_section_at_300_K_cm²": {"HSE06": 4.8e-16, "DD-r²SCAN": 1.3e-15, "HISS": 1.9e-16, "r²SCAN": 8.3e-16}, "its_range_among_the_hybrids_in_decades": 0.8, "in_HSE06": {"coupling_eV_per_u½Å": 0.0022, "coupling_taken_at": "N_i(0)", "Sommerfeld_factor_at_300_K": 9.2, "coefficient_at_300_K_cm³_per_s": 4.1e-09, "cross_section_cm²": {"150 K": 7.5e-16, "450 K": 3.9e-16}, "its_activation_energy_near_300_K_eV": -0.01}}, "hole_capture": {"reaction": "N_i(0) + h⁺ → N_i(+1)", "centre": "neutral", "energy_released_eV": {"HSE06": 2.26, "DD-r²SCAN": 2.41, "HISS": 2.74, "r²SCAN": 1.34}, "barrier_on_the_curves_eV": {"r²SCAN": 0.0}, "Marcus's_barrier_eV": {"HISS": 0.0}, "emitted_light_eV": {"HSE06": 0.49, "DD-r²SCAN": 0.66, "HISS": 0.75}, "doubts_on_the_cross_section": "In HSE06, DD-r²SCAN and HISS the curves cross close to the minimum at which the coupling was taken, where a coupling that is linear in the move vanishes, so the cross-section may be off tenfold or more, mostly by being too small.", "direct_multiphonon_cross_section_at_300_K_cm²": {"HSE06": 3.3e-17, "DD-r²SCAN": 6.2e-18, "HISS": 2.1e-18}, "its_range_among_the_hybrids_in_decades": 1.2, "in_HSE06": {"coupling_eV_per_u½Å": 0.028, "coupling_taken_at": "N_i(0)", "Sommerfeld_factor_at_300_K": 1.0, "coefficient_at_300_K_cm³_per_s": 2.5e-10, "cross_section_cm²": {"150 K": 2.5e-17, "450 K": 5.1e-17}, "its_activation_energy_near_300_K_eV": 0.02}}, "agreement_between_methods": {"the_level_lies": {"in the gap's lower half": "HSE06, DD-r²SCAN, HISS and r²SCAN"}, "the_lower_barrier_on_the_curves_is": {"the electron's": "HSE06, DD-r²SCAN and HISS", "neither, within 0.05 eV or both too high": "r²SCAN"}, "the_electron's_capture_is": {"not inverted": "HSE06, DD-r²SCAN, HISS and r²SCAN"}, "the_hole's_capture_is": {"inverted": "HSE06, DD-r²SCAN and HISS", "not inverted": "r²SCAN"}, "range_of_λ_among_the_hybrids_as_percent_of_its_mean": 4}, "atoms_in_HSE06": {"orbital_that_takes_the_carrier": "By Löwdin's projections at x = 0.5 and one k-point, which can make like atoms differ, it has 50% on N1 (mostly p), 19% on O2 (mostly p) and 12% on O1 (mostly p), and 1% on the half of the atoms that is furthest from the defect.", "bonds_and_near_distances_that_change_most_Å_from_+1_to_0": ["O2–N1 1.463 → 2.529", "Hf3–N1 3.570 → 2.975", "Zr3–N1 3.255 → 2.889", "Hf2–N1 3.074 → 3.431", "Hf2–O2 2.385 → 2.146", "Zr2–O2 2.176 → 2.010"], "columns": "atom | place at x = 0, in Å from the defect's middle | move to x = 1, in Å | moments at x = 0 and 1, in μB | Bader charges likewise", "nearest_atoms": ["N1 | 0.00 0.00 0.00 | 0.63 0.05 -0.12 | 0.00 0.59 | -0.22 -0.49", "O1 | 0.66 -0.40 1.15 | 0.20 0.03 -0.03 | 0.00 0.20 | -0.90 -0.85", "O2 | -1.41 0.17 0.33 | -0.38 0.27 0.13 | 0.00 0.03 | -0.96 -1.35", "Zr1 | 0.08 1.63 1.32 | -0.10 -0.10 -0.07 | 0.00 0.00 | 2.64 2.67", "Hf1 | 0.26 -1.40 -1.64 | 0.07 -0.01 0.00 | 0.00 0.03 | 2.74 2.72", "O3 | -0.65 0.31 -2.35 | 0.03 -0.01 0.06 | 0.00 0.01 | -1.35 -1.36", "O4 | -1.03 -2.36 -0.22 | 0.04 0.09 0.01 | 0.00 0.01 | -1.37 -1.39", "Hf2 | -2.26 1.44 -1.50 | 0.01 -0.05 0.10 | 0.00 0.00 | 2.78 2.79", "Zr2 | -2.65 -1.43 1.13 | 0.04 0.15 -0.02 | 0.00 0.01 | 2.73 2.73", "Zr3 | 2.72 -1.34 1.18 | 0.06 -0.03 0.01 | 0.00 0.02 | 2.73 2.72", "Hf3 | 2.97 1.39 -1.42 | -0.01 -0.01 0.00 | 0.00 0.01 | 2.78 2.79", "Zr4 | 0.04 -3.64 1.10 | 0.00 0.03 0.00 | 0.00 0.00 | 2.75 2.74"]}, "curves_in_HSE06": {"columns": "x | Q in u½Å | the cell's energy in eV above its own minimum, of N_i(+1) | of N_i(0). Brackets mark a point that the curve leaves out, as one charge's electrons are changing their state there or before it, and a dash one that wasn't obtained.", "points": ["-0.33 | -1.64 | 2.681 | –", "-0.27 | -1.33 | 1.453 | –", "-0.19 | -0.95 | 0.611 | –", "-0.17 | -0.82 | 0.413 | (3.655)", "0.00 | 0.00 | 0.000 | (3.216)", "0.17 | 0.82 | 0.177 | 2.649", "0.33 | 1.64 | 0.480 | 1.660", "0.50 | 2.46 | 0.762 | 0.896", "0.67 | 3.27 | 1.006 | 0.387", "0.83 | 4.09 | 1.233 | 0.095", "1.00 | 4.91 | 1.481 | 0.000", "1.20 | 5.90 | 1.867 | 0.132", "1.43 | 7.03 | 2.499 | 0.591", "1.67 | 8.20 | 3.408 | 1.392", "1.92 | 9.45 | (4.623) | 2.590"]}, "host_crystal": {"primitive_cell_Å": ["0.0000 5.0511 0.0000", "-0.0077 0.0000 5.0781", "5.2654 0.0000 -0.0080"], "supercell_matrix": [[-2, 1, -1], [1, -2, -1], [-1, -2, 1]], "nearest_image_Å": 12.5, "means_over_directions_in_r²SCAN": {"optical_permittivity": 4.88, "static_permittivity": 23.6, "mean_longitudinal_optical_phonon_meV": 83}, "masses_of_one_band_and_valley_in_HSE06": {"electron": {"density_of_states": 1.8, "harmonic_mean": 1.8}, "hole": {"density_of_states": 2.5, "harmonic_mean": 1.7}}}, "notes_on_the_results": {"notes_with_values_in_HSE06_unless_they_name_another_method": ["At the other charge's structure N_i(+1) has a lower electronic state than the one whose values are given: by 0.08 eV in DD-r²SCAN (net spin 0 μB) and 0.07 eV in HISS (net spin 0 μB).", "In HSE06, DD-r²SCAN, HISS and r²SCAN an atom moves by over 0.6 Å, so one straight vibration describes the change only roughly.", "In HISS the carrier changes its orbital on the defect between the minima. The curves keep to one orbital, so barriers beyond that change are less sure."]}, "run_times": ["HSE06 relaxation and search for lower electronic states in our DFT code, 3 runs (145 atoms): 28 to 55 s each on one H100.", "HSE06 in our DFT code: both charges' relaxations, the points of both curves, and the searches for lower electronic states (145 atoms): 260 s on one H100.", "HSE06 relaxation of the perfect supercell, and band edges in the primitive cell, in our DFT code (144 atoms): 24 s on one H200.", "HSE06 electron–phonon couplings with the band edges in our DFT code (145 atoms): 169 s on one H100.", "DD-r²SCAN in our DFT code: both charges' relaxations, the points of both curves, and the searches for lower electronic states (145 atoms): 322 s on one H100.", "DD-r²SCAN relaxation of the perfect supercell, and band edges in the primitive cell, in our DFT code (144 atoms): 24 s on one H200.", "HISS in our DFT code: both charges' relaxations, the points of both curves, and the searches for lower electronic states (145 atoms): 335 s on one H100.", "HISS relaxation of the perfect supercell, and band edges in the primitive cell, in our DFT code (144 atoms): 34 s on one H200.", "r²SCAN in our DFT code: both charges' relaxations, the points of both curves, and the searches for lower electronic states (145 atoms): 1,229 s on 32 vCPUs (AMD EPYC 9755).", "r²SCAN relaxation of the perfect supercell, and band edges in the primitive cell, in our DFT code (144 atoms): 17 s on 32 vCPUs (AMD EPYC)."]}